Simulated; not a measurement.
{"formula": "ZnS", "space_group": "P3m1", "property": "relaxed structure and formation energy", "method": {"name": "r²SCAN", "program": "dft", "known_error": "On compounds other than oxides and halides in our tests, it missed measured formation enthalpies by 0.06 eV per atom and volumes by 1.6% on average. Its competing phases and elements may have used one too. Put on one zero, their energies agreed within 0.13 meV per atom in nine of ten, but about one magnetic run in fifty ended in another state."}, "notes": ["A learned potential took the relaxation's first steps, and DFT finished it. No distortion of lower symmetry was looked for, except any that an order of spins or orbitals brings, so the crystal may be unstable against one.", "The hull is built from a list of measured and predicted phases of these elements, in the same method. Most of those were relaxed by a learned potential and then loosely by DFT, which in a few left the potential's cell as it was.", "A label such as Zn1 counts that element's sites, in the structure's order.", "The formation energy is relative to hcp Zn and orthorhombic S₈.", "The gap in r²SCAN is typically 20 to 30% too narrow, by our tests."], "values": {"formation_energy_eV_per_atom": -0.981, "energy_above_hull_meV_per_atom": 0, "cohesive_energy_eV_per_atom": 3.19, "band_gap_eV": 2.74, "gap_is_direct": true, "least_direct_gap_eV": 2.74, "density_g_per_cm3": 4.13, "volume_Å3_per_atom": 19.58, "magnetic_order": "none", "dimensions_of_bonding": 3, "is_polar": true, "nearest_neighbours_Å": {"Zn–S": 2.33}, "neighbours": {"Zn1, Zn2, Zn3, Zn4, Zn5, Zn6, Zn7 and Zn8": "4 S at 2.33 to 2.34 Å [ZnS₄ tetrahedron]", "S1, S2, S3, S4, S5, S6, S7 and S8": "4 Zn at 2.33 to 2.34 Å"}, "shortest_distances_of_other_pairs_Å": {"Zn–Zn": 3.81}, "lowest_mixture_of_other_formulas": [{"formula": "ZnS2", "space_group": "Pa-3", "share_of_atoms": 0.75, "formation_energy_eV_per_atom": -0.51, "structure_is_from": "the Materials Project"}, {"formula": "Zn", "share_of_atoms": 0.25}], "energy_above_that_mixture_meV_per_atom": -598}, "measured": ["Measured on ZnS (sphalerite, F-43m): band gap 3.7 eV (0 K).", "Measured on ZnS (sphalerite, F-43m): band gap 3.6 eV.", "Measured on ZnS (phase not stated): band gap 3.7 eV (0 K).", "Measured on ZnS (zincblende, F-43m): band gap 3.68 eV (300 K).", "Measured on ZnS (phase not stated): band gap 3.67 eV (bulk).", "Measured on ZnS (β, F-43m): band gap 3.54 eV (300 K).", "Measured on ZnS (phase not stated): cohesive energy 3.16 eV per atom.", "Measured on ZnS (phase not stated): cohesive energy 3.18 eV per atom (printed per chemical bond, four bonds per atom pair).", "Measured on ZnS (zinc blende, F-43m): cohesive energy 609 kJ/mol.", "Measured on ZnS (hexagonal, P63mc): density 3980 kg/m³ (298 K).", "Measured on ZnS (phase not stated): density 4.1 g/cm³ (Ag-activated, small amount).", "Measured on ZnS (phase not stated): density 4.079 g/cm³ (300 K).", "Measured on ZnS (sphalerite, F-43m): formation enthalpy -205.98 kJ/mol (298.15 K).", "Measured on ZnS (phase not stated): formation enthalpy -206 kJ/mol (298 K).", "Measured on ZnS (zincblende, F-43m): formation enthalpy -1.068 eV/atom (298.15 K).", "Measured on ZnS (16-layer polytype, P63mc): volume 19.78 Å³/atom (diffraction).", "Measured on ZnS (10-layer polytype, P63mc): volume 19.76 Å³/atom (diffraction).", "Measured on ZnS (4-layer polytype, P63mc): volume 19.81 Å³/atom (diffraction)."], "structure": {"cell": {"a": 3.809, "c": 24.933}, "sites": [["Zn", "1a", 0, 0, 0], ["Zn", "1a", 0, 0, 0.2502], ["Zn", "1a", 0, 0, 0.5004], ["Zn", "1b", "1/3", "2/3", 0.125], ["Zn", "1b", "1/3", "2/3", 0.3754], ["Zn", "1b", "1/3", "2/3", 0.7502], ["Zn", "1c", "2/3", "1/3", 0.6252], ["Zn", "1c", "2/3", "1/3", 0.8752], ["S", "1a", 0, 0, 0.0936], ["S", "1a", 0, 0, 0.3439], ["S", "1a", 0, 0, 0.594], ["S", "1b", "1/3", "2/3", 0.2187], ["S", "1b", "1/3", "2/3", 0.4691], ["S", "1b", "1/3", "2/3", 0.8439], ["S", "1c", "2/3", "1/3", 0.7188], ["S", "1c", "2/3", "1/3", 0.9688]], "relaxed_in": "r²SCAN", "before_relaxation": {"source": "a calculated one from the Materials Project", "space_group": "P3m1", "cell": {"a": 3.806, "c": 24.911}, "sites": [["Zn", "1a", 0, 0, 0], ["Zn", "1a", 0, 0, 0.2501], ["Zn", "1a", 0, 0, 0.5003], ["Zn", "1b", "1/3", "2/3", 0.1248], ["Zn", "1b", "1/3", "2/3", 0.3753], ["Zn", "1b", "1/3", "2/3", 0.75], ["Zn", "1c", "2/3", "1/3", 0.6249], ["Zn", "1c", "2/3", "1/3", 0.8753], ["S", "1a", 0, 0, 0.0936], ["S", "1a", 0, 0, 0.3438], ["S", "1a", 0, 0, 0.5938], ["S", "1b", "1/3", "2/3", 0.2186], ["S", "1b", "1/3", "2/3", 0.4691], ["S", "1b", "1/3", "2/3", 0.8439], ["S", "1c", "2/3", "1/3", 0.7185], ["S", "1c", "2/3", "1/3", 0.9689]]}}, "notes_on_the_results": {"notes": ["Through its 4 S, each Zn shares corners with 12 Zn (Zn–S–Zn 109 to 110°).", "Another structure of this formula, a measured one (COD 9000107) in space group F-43m, lies 1 meV per atom below the crystal, which counts as a tie, and has nearly the same volume.", "No moments survive from a start with parallel spins.", "The band gap is direct, at Γ."]}, "run_times": {"relaxation_and_ground_state": ["The learned potential PET-MAD, first guess at the structure, which DFT may not use (16 atoms): 14 s on 4 vCPUs (Intel Xeon).", "r²SCAN single point, 2 runs (16 atoms): 22 s (144 k-points) and 25 s (36 k-points, spin-polarised) on 4 vCPUs (Intel Xeon).", "r²SCAN relaxation (16 atoms, 36 k-points, 4 steps): 16 s on 4 vCPUs (Intel Xeon).", "r²SCAN single point with band energies, 2 runs (16 atoms, 36 k-points): 13 s (bands at 3 k-points) and 25 s (bands at 37 k-points) on 4 vCPUs (Intel Xeon).", "Together these used 7.7 vCPU-minutes."]}}